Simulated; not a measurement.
{"formula": "SrAl12O19", "space_group": "P6_3/mmc", "property": "elastic stiffness", "method": {"name": "r²SCAN, from the stresses under small strains with the atoms relaxed, at 0 K", "program": "dft", "known_error": "In our tests of r²SCAN on semiconductors and insulators without moments, the bulk modulus was typically 6% from the measured one (167 crystals), and the shear modulus 4%, mostly too high (57)."}, "notes": ["The remaining notes are on the crystal's structure and ground state.", "The gap in r²SCAN is typically 20 to 30% too narrow, by our tests."], "caution": "Some of these results are doubtful; see the notes after them.", "values": {"bulk_modulus_GPa": null, "shear_modulus_GPa": null, "young_modulus_GPa": null, "poisson_ratio": null, "elastically_stable": null, "elastic_constants_GPa": null, "density_g_per_cm3": 4.03}, "structure": {"cell": {"a": 5.572, "c": 21.921}, "sites": [["Sr", "2c", "1/3", "2/3", 0.25], ["Al", "2a", 0, 0, 0], ["Al", "2b", 0, 0, 0.25], ["Al", "4f", "1/3", "2/3", 0.5284], ["Al", "4f", "1/3", "2/3", 0.6906], ["Al", "12k", 0.1682, 0.3364, 0.1088], ["O", "4e", 0, 0, 0.1496], ["O", "4f", "1/3", "2/3", 0.0543], ["O", "6h", 0.8184, 0.6368, 0.25], ["O", "12k", 0.1548, 0.3096, 0.552], ["O", "12k", 0.4976, 0.9952, 0.1482]], "relaxed_in": "r²SCAN", "starting_structure": "a calculated one from the Materials Project"}, "ground_state": {"method": "r²SCAN", "program": "dft", "energy_above_hull_meV_per_atom": 0, "magnetic_order": "none"}, "notes_on_the_results": {"notes": ["Two cells with opposite strains lie on average 0.08 meV per atom lower than they would if their stress were linear in the strain, so the stresses give no reliable elastic constants. That happens where the structure is a shallow saddle at 0 K, so that a small strain of either sign tips its atoms off their places.", "A linear fit to the stresses all the same gives, in GPa, C₁₁ = 439, C₁₂ = 168, C₁₃ = 96.9, C₃₃ = 373, C₄₄ = 115 (atoms relaxed under strains of about 1%, x along a and y in the plane of a and b). Hill's mean of those gives a bulk modulus of 217 GPa and a shear modulus of 131 GPa. These numbers may be far off, and don't count as results."]}, "run_times": {"this_property": ["r²SCAN relaxation in a fixed cell for the elastic constants, 5 runs (64 atoms, 54 k-points): from 22 s (3 steps) to 14 min (19 steps) on 16 vCPUs, summing to 24 min."]}}